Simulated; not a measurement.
{"film": "W", "face": "W(110)", "precursor": "WH2Cp2", "co_reactants": ["CH3CH2OH"], "abbreviations": {"CpH": "cyclopentadiene, C5H6", "Cp": "cyclopentadienyl, C5H5"}, "about": "A calculated cycle of thermal atomic layer deposition (ALD), in growth on one face of the film itself, so it says nothing of nucleation on another material. Its values are calculated, and use a measurement only where they say so. The precursor and the process may never have been tried, and volatility wasn't calculated. * marks an adsorbed species, (g) a gas and (s) a solid. Formulas show which atoms are joined, and no multiple bonds.", "caveat": "In rev-vdW-DF2's tests of this slab with Cl, CO and an adatom, a finer k-mesh than the energies' moved an energy of adsorption by up to 0.04 eV (2.1%), a wider cell (where the site was the same) by 0.010 eV (0.5%), and more held layers by 0.02 eV (0.8%), where the percentages are of those energies' mean size.", "series": ["Thermal ALD on W(110) with CH3CH2OH, in which the metal's precursor changes", "Thermal ALD on W(110) from WH2Cp2, in which the co-reactant changes", "Thermal ALD from WH2Cp2 and CH3CH2OH, in which the film or its face changes"], "conditions": "WH2Cp2 at 10 Pa for 2 s, then CH3CH2OH at 100 Pa for 10 s, each followed by 5 s in vacuum.", "method": {"slab": "The slab was cut from the crystal at rev-vdW-DF2's lattice (a = 3.172 Å), and is 6.7 Å thick, with its lowest 50% of atoms held.", "dft": "Plane-wave PAW DFT in our DFT code. Each adsorbed fragment and each step was calculated alone on a slab about 11 to 14 Å wide. Learned potentials proposed poses and paths, and rev-vdW-DF2 gave the structures and the adsorbates' harmonic vibrations. r²SCAN+rVV10, optB88-vdW and RPBE are single points on those. optB88-vdW is close kin to rev-vdW-DF2, so their agreement shows little. RPBE has no dispersion, and can leave a molecule unbound on those structures, which acts as a false barrier to its landing, so its kinetics means little for bulky precursors.", "network": "The steps were listed by rule: the loss of each ligand, the scissions of small fragments, chosen transfers of H and of ligands, and the ways to volatile products. A step outside that list may be faster. A metal complex or silane that any of our cycles doses is taken only in the pose in which it lands, even where a step makes it on the face. Some have a form that is lower by 0.2 to about 2 eV, so such a step can be far too slow. A larger ligand breaks down only by the one or two routes that a rough search with the learned potential PET-MAD found easiest, and takes H in one order. That choice matters: for one Ru precursor, adding other cycles' carbon fragments cut the growth 7 to 600 times, and the precursor's own deposition thousands of times.", "rates": "Harmonic transition-state theory, on the adsorbates' own modes less a saddle's lowest, with those under 50 cm⁻¹ raised to that, and ideal gases with their full entropy. There's no tunnelling, and equivalent paths count once. Diffusion and a molecule's landing in its adsorbed state are assumed to have no barrier. An atom joins or leaves a solid, with no barrier, as a bare adatom. On a flat face a lone one usually lies well above the solid, so the last ligand may leave more easily at a real step or island. A metal atom can also do so with one of the face's O, as at a kink, and in a further run with one halogen. Either can give etching, which may or may not be real. Where DFT's layers of a compound film's own elements, or of Al or Zn, gather into islands, atoms also pass straight between those and the solids, which can speed etching as well as growth, though a step's values are a lone adatom's. Other atoms first have to leave theirs.", "simulation": "Our own mean-field rate equations, with 15 sites a nm² and nothing fitted to measurements, ran from the clean face for up to 100 cycles. Residues can go on building up for thousands, so even a growth that isn't marked as still changing may later fall, or stop. By-products never return, one with a metal, Si or B but no C or H leaves no faster than its vapour pressure in that functional allows (where it isn't also a reactant, and the calculated solids and 100 Pa of O2 can make it up; RPBE's is often many powers of ten above the others', and can give false etching), and the face keeps its structure. In a cycle, residues stay on top and block the face, and a solid that their chemical potentials favour is only noted. The precursor was also run by itself, on the steps that all its cycles on this face share, and once more with its metal's carbides, nitrides, oxides and phosphides free to grow and one atomic layer of the film within reach. Any carbon of its own can also become graphite, with no barrier, in a third such run, and in no other. In those three its own O, and its N except on a nitride, are crowded as its other fragments are. No other solid has a surface of its own, so the model can miss the growth of an oxide that ends a real window. The cycles ended sooner only where they repeated exactly, or were very slow to integrate. Any others are marked as still changing if their deposit varied by over 5% plus 0.005 atoms a nm² in the last 30, unless they swing. A swing's mean can depend on the time steps. Bare foreign adatoms that are under 1e-20 a site name no solid, unless the face also holds islands of them, or bare carbon chains.", "crowding": "A fragment's binding weakens as in DFT's layers of it, or of one with the same two or more atoms other than H, and steeply beyond the densest, which a small cell can make too sharp for a large ligand. Any other, and NH3, is raised by the layer's spreading pressure times its van der Waals footprint, and if it's volatile by at most its binding. Any attraction in DFT's layers is left out, unless single atoms gather into islands. A gas with a calculated vapour pressure counts as volatile above 1e-4 Pa, a sharp switch that can itself start or stop the growth. Only this cycle's own layers lend their curves, so another cycle on this face may crowd the same fragment differently. A molecule that may lie on top of the layer takes almost no room, so one that evaporates slowly can pile up past a layer. A metal complex's saddle is raised as its reactants are, and any other by the mean of its two sides. There are no hydrogen bonds between unlike species, so NH3 and H2O are hindered too much. In 5678 of our rev-vdW-DF2 calculations of a fragment or a saddle in a layer of another, made after this rule was chosen, the mean rise was 0.52 eV, and 0.80 eV by this rule, whose mean error was 0.50 eV (77% of the rises' mean size). 40% of those layers were of O, CO, Cl or F, and 75% on pure metals. A full layer can jam, since a step's products need their whole size in it, which can give a false lack of growth. Growth can be very sensitive to those sizes: making one residue 7% smaller cut one cycle's a hundredfold, and giving fragments that differ only in H their own sizes, in place of one, moved some onsets by over 200 K, in several functionals alike. The model also assumes that H crowds only H, that bare metal atoms crowd only each other, that a co-reactant's own O, N, halogen, Si, B, Al or Zn species crowd only each other (but for O beside a halide or oxide precursor), and that all the rest crowd each other. In DFT's layers those groups do crowd each other. The assumption stands in for a real layer's defects and for reactions on top of it, so the groups' amounts can add up to more than a real face holds. One further run has a single group. Where a layer was calculated in two cells, and its lone fragment binds more strongly in the wider one than in the narrower, that gain is left out, as is any smaller repulsion."}, "checks_against_measurements": ["This model missed our pass mark against published processes (70% of each outcome right, and temperatures within 50 K, better than guessing their median and 75% in order). So did an earlier version, whose cases guided its changes. It ran at its own doses, on flat faces, and is fitted to no case, but wasn't built blind to any. Growth counted, self-limited or not, at any temperature that the paper tried, unless one foreign solid stayed favoured. The figures are rev-vdW-DF2's. Its new cases are too few for a pass. Of 6 processes that grew the metal, it grew it in 3, but all of those are just old cases with one more dose. In 6 that grew an oxide or a nitride, it grew no metal, but nothing else either. For 7 precursors, its temperatures of decomposition were a mean 219 K from the published ones (42% of the absolute temperature; +162 K with its sign), or 120 K (23%; +40 K) if their carbon can become graphite, against 85 K for guessing their median. Many of the published ones are only upper bounds, and one is disputed. On the old cases, which are no test of the changes, it grew the metal in 19 of the 24 that did (RPBE in 4, and rev-vdW-DF2 in 2 if every adsorbate crowds every other), and wrongly in 3 of the 11 that didn't. It was off by 78 K (16%; +58 K) in 18 lowest reported temperatures of growth, against 47 K for guessing, and by 267 K (50%; +255 K) in 8 of decomposition, or 126 K (24%; +37 K) with graphite, against 86 K. Temperatures outside 50 to 650 °C count as those ends, and without graphite 9 of the 15 precursors didn't decompose below 650 °C. Most of the processes that grew the metal burn the ligands of Ru, Rh or Ir, and none confirms the model's growth from a chloride, or of a silicide or an aluminide.", "The model also missed our pass mark on published processes for Co, Cu, Ni, Pt, W and four nitrides, with no silicide or aluminide among them. They were listed beforehand, but the model was then changed after runs on closely related cycles, and a few weren't calculated. In rev-vdW-DF2 it grew the metal in 13 of 15 that did (7 if every adsorbate crowds every other, and 4 in RPBE), though two of those were only a Cu precursor's own decomposition. The count stayed at 13 until more of nitrogen's steps were added, which made it 14, but that came after these results had been seen, so the gain is no test. It grew the metal in just 2 of 12 more that had been set aside as poorer tests. It grew a conducting nitride in 2 of 10 that did, and only from 450 °C. Of 28 that gave an oxide, another nitride or nothing, it wrongly grew the conductor in 11 (4 with that crowding), and nothing in 14. With O₂ or O₃ as the only co-reactant, all 12 processes of Co, Cu, Ni and W really gave oxides, but it gave the metal in 7. It was off by a mean 122 K (23% of the absolute temperature; +89 K with its sign) in 11 lowest reported temperatures of growth, most of all on the nitrides, against 79 K for guessing their median. In 11 temperatures of decomposition, many only bounds and none on Cu or Ni, it was off by 264 K (51%; +264 K), or 135 K (26%; +84 K) with graphite, against 66 K. Those figures count as 650 °C the 2 that didn't grow below that, and the 7 that didn't decompose (1 with graphite).", "Against the tabulated enthalpies of 26 whole reactions of 12 precursors (halides, carbonyls and RuO₄), for each molecule of precursor, the mean absolute error was 1.57 eV (47% of the mean size) in rev-vdW-DF2, 1.59 (47%) in r²SCAN+rVV10, 1.94 (57%) in optB88-vdW and 1.76 (52%) in RPBE. Every one was too far uphill in every method, so the methods' spread doesn't show this error. VASP repeated three of them in all but RPBE, and was a further 0.05 to 0.36 eV uphill (2% to 13% of the error). In rev-vdW-DF2, 93 differences between them of over 0.3 eV (5.1 on average) were 15% off, and 95% had the right sign. So rev-vdW-DF2 missed our pass mark (0.5 eV and 15%). For 3 that burn two precursors' ligands, the mean absolute error was 5.53 eV (8.9% of the mean size) in rev-vdW-DF2, 4.46 (7.1%) in r²SCAN+rVV10, 5.67 (9.1%) in optB88-vdW and 4.88 (7.8%) in RPBE. So rev-vdW-DF2 missed our pass mark (the same).", "Against 15 barriers of small molecules on Ru, Rh, Ir and NiAl, derived from measurements (three are those of functionals that match molecular beams, one of them RPBE), the mean absolute error was 0.41 eV (46% of the mean size) in rev-vdW-DF2, 0.50 (55%) in r²SCAN+rVV10, 0.35 (39%) in optB88-vdW and 0.16 (18%) in RPBE. On average rev-vdW-DF2 put the 7 from the gas 0.56 eV (77%) too low, the 5 splittings on the surface 0.29 eV (31%) too low and the 3 recombinations 0.28 eV (22%) too high. In rev-vdW-DF2, 29 differences between them of over 0.2 eV (0.87 on average) were 58% off, and 86% had the right sign. So rev-vdW-DF2 missed our pass mark (0.2 eV and 25%, with differences under 50% off and 85% right in sign). RPBE met it. Trends between faces are barely tested. No measured case had a halogen, a precursor or a large ligand, or was on Mo or a silicide.", "Against 9 binding energies of H, O and small molecules on Ru, Rh and Ir, derived from measurements, the mean absolute error was 0.33 eV (29% of the mean size) in rev-vdW-DF2, 0.49 (43%) in r²SCAN+rVV10, 0.33 (29%) in optB88-vdW and 0.29 (25%) in RPBE. In rev-vdW-DF2, all of them were too strong. RPBE's error is mostly that of NH₃ and two alkanes, which it binds too weakly or not at all. In rev-vdW-DF2, 7 differences between them of over 0.2 eV (0.61 on average) were 25% off, and 100% had the right sign. So rev-vdW-DF2 missed our pass mark (0.2 eV and 25%, with differences under 50% off and 85% right in sign). Trends between faces are barely tested. No measured case had a halogen, a precursor or a large ligand, or was on Mo or a compound."], "this_network": {"fragments": 71, "steps": {"with a saddle": 103, "with no saddle on their lowest proposed path": 2, "with an estimated top": 1, "left out for want of a value": 2}, "layers": 12, "left_out": ["WH* + H* → W* + H2*", "WH2* + H* → WH* + H2*"]}, "how_steps_are_given": "Each functional's list is the reaction energy and the barrier (electronic, in eV), and log10 of the rate constant per second at 200, 300 and 400 °C. All are for the bare face, and count from reactants that lie apart, so crowding changes them. A rate is the constant times each reactant's coverage, and a landing's is for one site at its dose's pressure. The bonds and the prefactor are rev-vdW-DF2's, and the prefactor goes with the electronic barrier at 300 °C. The lists of fastest steps rank only scissions, chosen transfers and desorption, and not additions or most other reverse steps, which may be faster.", "cycle": {"simulation": "rev-vdW-DF2's at 400 °C", "outcome": "no growth of W, with solid C favoured", "route": "A closed route for one unit of film, which doesn't run at any useful rate. It's pieced together from the commonest steps in any of that simulation's cycles, with a preference for taking up a co-reactant and for ordinary by-products.", "net": {"reaction": "WH2Cp2(g) + 4 CH3CH2OH(g) → W(s) + 4 CH3CHO(g) + 5 C2H4(g)", "electronic energy, and free energy at 200, 300 and 400 °C with each gas at 1 bar, in eV": {"rev-vdW-DF2": [3.13, -0.73, -1.44, -2.14], "r²SCAN+rVV10": [3.58, -0.27, -0.98, -1.69], "optB88-vdW": [2.79, -1.06, -1.77, -2.48], "RPBE": [1.72, -2.13, -2.85, -3.55]}, "agreement": "The functionals agree on the sign at 300 °C, where they differ by up to 1.87 eV, or 106% of its mean size.", "by_other_methods": {"about": "Enthalpy at 298 K, partly from measurement. The gases and the solid's free atoms are in each method, in Gaussians, with rev-vdW-DF2's vibrations. The atoms condense by their elements' measured enthalpies of sublimation (CRC Handbook, 2000), and a compound forms from its elements in rev-vdW-DF2. It has no spin–orbit coupling, whose lowering of a heavy atom would put deposition further downhill. No rate or simulation uses it. Against the tabulated enthalpies of 12 reductions of gaseous halides and oxides by H₂, the mean absolute error was 0.46 eV (20% of the mean size) in ωB97M-V, 0.55 (23%) in ωB97M(2) and 0.35 (15%) in CCSD(T). So ωB97M-V missed our pass mark (0.5 eV and 15%). On the 26 reactions by which the slabs' methods were checked, the mean absolute error was 0.72 eV (21% of the mean size) in ωB97M-V, 0.85 (25%) in ωB97M(2) and 0.32 (9.4%) in CCSD(T). On the 3 that burn ligands, the mean absolute error was 1.68 eV (2.7% of the mean size) in ωB97M-V, 1.68 (2.7%) in ωB97M(2) and 0.32 (2.1%) in CCSD(T) (on the 1 that gave a value). No scored case had Rh or Ir.", "enthalpy_at_25_°C_eV": {"CCSD(T)": 2.8, "ωB97M-V": 2.59, "ωB97M(2)": 3.5}}}, "doses": [{"dose": "WH2Cp2", "sum": "WH2Cp2(g) + 8 CCHCC* → W(s) + 5 C2H4(g) + 16 C2*", "steps": [{"step": "WH2Cp2(g) → WH2Cp2*", "rev-vdW-DF2": [-5.02, 0.0, 3.7, 3.6, 3.6], "r²SCAN+rVV10": [-5.53, 0.0, 3.7, 3.6, 3.6], "optB88-vdW": [-4.8, 0.0, 3.7, 3.6, 3.6], "RPBE": [-2.82, 0.0, 3.7, 3.6, 3.6]}, {"step": "WH2Cp2* → WHCp2* + H*", "rev-vdW-DF2": [-0.16, 0.25, 11.5, 11.9, 12.2], "r²SCAN+rVV10": [-0.29, 0.2, 12.0, 12.3, 12.5], "optB88-vdW": [-0.1, 0.3, 11.0, 11.5, 11.8], "RPBE": [-0.23, 0.23, 11.7, 12.1, 12.3], "bonds_at_the_saddle": "W–H 2.35 Å", "log10_prefactor": 14.1}, {"step": "WHCp2* → WCp2* + H*", "rev-vdW-DF2": [-0.19, 0.14, 12.1, 12.2, 12.4], "r²SCAN+rVV10": [-0.31, 0.14, 12.1, 12.3, 12.4], "optB88-vdW": [-0.13, 0.18, 11.6, 11.9, 12.0], "RPBE": [-0.13, 0.25, 11.0, 11.3, 11.6], "bonds_at_the_saddle": "W–H 2.36 Å", "log10_prefactor": 13.5}, {"step": "WCp2* → W(cyclo[CCHCHCHCH])(Cp)* + H*", "rev-vdW-DF2": [-0.73, 0.35, 10.6, 11.0, 11.3], "r²SCAN+rVV10": [-0.8, 0.35, 10.6, 11.0, 11.3], "optB88-vdW": [-0.79, 0.42, 9.8, 10.4, 10.8], "RPBE": [-0.84, 0.43, 9.7, 10.3, 10.7], "bonds_at_the_saddle": "C–H 1.53 Å", "log10_prefactor": 14.1}, {"step": "W(cyclo[CCHCHCHCH])(Cp)* → W(Cp)* + cyclo[CCHCHCHCH]*", "rev-vdW-DF2": [0.56, 0.95, 3.0, 4.7, 6.0], "r²SCAN+rVV10": [0.37, 1.03, 2.1, 4.0, 5.3], "optB88-vdW": [0.55, 0.93, 3.2, 4.9, 6.1], "RPBE": [0.27, 0.86, 3.9, 5.5, 6.6], "bonds_at_the_saddle": "W–C 3.32 Å", "log10_prefactor": 13.1}, {"step": "W(Cp)* → W* + (Cp)*", "note": "Its lowest proposed path only rose, with no saddle, so the barrier is a lower bound for that path.", "rev-vdW-DF2": [-0.06, 0.13, 11.3, 11.3, 11.3], "r²SCAN+rVV10": [-0.09, 0.14, 11.2, 11.2, 11.2], "optB88-vdW": [0.12, 0.33, 9.1, 9.5, 9.8], "RPBE": [0.57, 0.87, 3.4, 4.8, 5.8], "log10_prefactor": 12.4}, {"step": "(Cp)* → CHCHCHCHCH*", "rev-vdW-DF2": [-0.74, 0.48, 8.3, 9.1, 9.6], "r²SCAN+rVV10": [-0.9, 0.47, 8.3, 9.1, 9.6], "optB88-vdW": [-0.66, 0.5, 8.0, 8.9, 9.5], "RPBE": [-0.61, 0.5, 8.0, 8.8, 9.4], "bonds_at_the_saddle": "C–C 1.98 Å", "log10_prefactor": 13.2}, {"step": "cyclo[CCHCHCHCH]* → CHCHCHCHC*", "rev-vdW-DF2": [-1.03, 0.41, 9.3, 10.0, 10.5], "r²SCAN+rVV10": [-1.13, 0.45, 8.9, 9.7, 10.2], "optB88-vdW": [-1.03, 0.42, 9.2, 9.9, 10.4], "RPBE": [-1.02, 0.42, 9.2, 9.9, 10.4], "bonds_at_the_saddle": "C–C 1.94 Å", "log10_prefactor": 13.6}, {"step": "CHCHCHCHCH* → CHCHCHCHC* + H*", "rev-vdW-DF2": [-0.57, 0.38, 9.8, 10.5, 10.9], "r²SCAN+rVV10": [-0.68, 0.43, 9.3, 10.1, 10.6], "optB88-vdW": [-0.63, 0.35, 10.2, 10.8, 11.2], "RPBE": [-0.68, 0.33, 10.4, 10.9, 11.3], "bonds_at_the_saddle": "C–H 1.54 Å", "log10_prefactor": 13.8}, {"step": "CHCHCHCHC* → CHCCHCHC* + H*", "times": "2", "rev-vdW-DF2": [-0.84, 0.3, 10.7, 11.1, 11.3], "r²SCAN+rVV10": [-1.01, 0.26, 11.1, 11.4, 11.6], "optB88-vdW": [-0.77, 0.37, 9.9, 10.4, 10.8], "RPBE": [-0.81, 0.38, 9.8, 10.3, 10.7], "bonds_at_the_saddle": "C–H 1.42 Å", "log10_prefactor": 13.7}, {"step": "CHCCHCHC* → CCHCHC* + CH*", "times": "2", "rev-vdW-DF2": [-0.34, 0.93, 4.2, 5.8, 7.0], "r²SCAN+rVV10": [-0.53, 0.94, 4.1, 5.8, 6.9], "optB88-vdW": [-0.33, 0.95, 4.0, 5.7, 6.9], "RPBE": [-0.42, 0.95, 4.0, 5.7, 6.9], "bonds_at_the_saddle": "C–C 2.03 Å", "log10_prefactor": 14.0}, {"step": "CCHCHC* → CCHCC* + H*", "times": "2", "rev-vdW-DF2": [-0.03, 0.98, 3.6, 5.2, 6.4], "r²SCAN+rVV10": [-0.11, 1.03, 3.1, 4.8, 6.0], "optB88-vdW": [0.05, 1.07, 2.7, 4.5, 5.7], "RPBE": [0.05, 1.08, 2.6, 4.4, 5.6], "bonds_at_the_saddle": "C–H 1.41 Å", "log10_prefactor": 13.9}, {"step": "CCHCC* → CHC* + C2*", "times": "10", "rev-vdW-DF2": [-1.31, 0.26, 10.4, 10.8, 11.1], "r²SCAN+rVV10": [-1.62, 0.16, 11.5, 11.7, 11.9], "optB88-vdW": [-1.29, 0.31, 9.8, 10.4, 10.7], "RPBE": [-1.33, 0.33, 9.7, 10.2, 10.6], "bonds_at_the_saddle": "C–C 1.80 Å", "log10_prefactor": 13.1}, {"step": "CHC* → C2* + H*", "times": "6", "rev-vdW-DF2": [-0.15, 1.0, 3.8, 5.5, 6.7], "r²SCAN+rVV10": [-0.28, 1.04, 3.5, 5.2, 6.4], "optB88-vdW": [-0.13, 1.04, 3.5, 5.2, 6.4], "RPBE": [-0.12, 1.08, 3.0, 4.9, 6.1], "bonds_at_the_saddle": "C–H 1.61 Å", "log10_prefactor": 14.3}, {"step": "CHC* + H* → C2H2*", "times": "4", "rev-vdW-DF2": [0.01, 1.15, 1.4, 3.6, 5.1], "r²SCAN+rVV10": [0.11, 1.32, -0.4, 2.1, 3.8], "optB88-vdW": [-0.02, 1.16, 1.4, 3.5, 5.0], "RPBE": [-0.02, 1.19, 1.0, 3.2, 4.8], "bonds_at_the_saddle": "C–H 1.66 Å", "log10_prefactor": 13.7}, {"step": "2 CH* → C2H2*", "rev-vdW-DF2": [0.2, 1.28, -1.0, 1.4, 3.1], "r²SCAN+rVV10": [0.34, 1.43, -2.7, 0.0, 1.9], "optB88-vdW": [0.21, 1.29, -1.2, 1.3, 3.0], "RPBE": [0.24, 1.33, -1.6, 0.9, 2.7], "bonds_at_the_saddle": "C–C 1.97 Å", "log10_prefactor": 12.6}, {"step": "C2H2* + H* → CH2CH*", "times": "5", "rev-vdW-DF2": [1.31, 1.4, -2.4, 0.3, 2.2], "r²SCAN+rVV10": [1.52, 1.56, -4.1, -1.1, 1.0], "optB88-vdW": [1.26, 1.39, -2.2, 0.4, 2.3], "RPBE": [1.32, 1.41, -2.5, 0.2, 2.1], "bonds_at_the_saddle": "C–H 1.23 Å", "log10_prefactor": 12.6}, {"step": "CH2CH* + H* → C2H4*", "times": "5", "rev-vdW-DF2": [0.65, 0.96, 3.0, 4.8, 6.0], "r²SCAN+rVV10": [0.75, 1.08, 1.7, 3.7, 5.2], "optB88-vdW": [0.61, 0.95, 3.1, 4.8, 6.1], "RPBE": [0.62, 0.96, 2.9, 4.7, 6.0], "bonds_at_the_saddle": "C–H 1.65 Å", "log10_prefactor": 13.2}, {"step": "C2H4* → C2H4(g)", "times": "5", "rev-vdW-DF2": [1.88, 1.88, -3.1, 0.4, 2.8], "r²SCAN+rVV10": [2.23, 2.23, -6.9, -2.7, 0.2], "optB88-vdW": [1.7, 1.7, -1.3, 1.9, 4.1], "RPBE": [1.05, 1.05, 5.6, 7.6, 9.0], "log10_prefactor": 16.9}, {"step": "W* → W(s)", "reaction_energy_eV": {"rev-vdW-DF2": -1.3, "r²SCAN+rVV10": -1.36, "optB88-vdW": -1.22, "RPBE": -1.2}}]}, {"dose": "CH3CH2OH", "sum": "4 CH3CH2OH(g) + 16 C2* → 4 CH3CHO(g) + 8 CCHCC*", "steps": [{"step": "CH3CH2OH(g) → CH3CH2OH*", "times": "4", "rev-vdW-DF2": [-0.97, 0.0, 5.1, 5.0, 5.0], "r²SCAN+rVV10": [-1.13, 0.0, 5.1, 5.0, 5.0], "optB88-vdW": [-1.01, 0.0, 5.1, 5.0, 5.0], "RPBE": [-0.27, 0.0, 4.0, 3.7, 3.5]}, {"step": "CH3CH2OH* → CH3CH2O* + H*", "times": "4", "rev-vdW-DF2": [-1.52, 0.31, 10.9, 11.2, 11.4], "r²SCAN+rVV10": [-1.72, 0.31, 11.0, 11.3, 11.5], "optB88-vdW": [-1.5, 0.36, 10.4, 10.8, 11.1], "RPBE": [-1.25, 0.45, 9.4, 10.0, 10.4], "bonds_at_the_saddle": "O–H 1.20 Å", "log10_prefactor": 13.9}, {"step": "CH3CH2O* → CH3CHO* + H*", "times": "4", "rev-vdW-DF2": [-0.3, 0.82, 5.7, 7.0, 7.9], "r²SCAN+rVV10": [-0.48, 0.8, 5.9, 7.1, 8.0], "optB88-vdW": [-0.16, 0.92, 4.6, 6.1, 7.1], "RPBE": [-0.2, 0.93, 4.6, 6.0, 7.0], "bonds_at_the_saddle": "C–H 1.55 Å", "log10_prefactor": 14.2}, {"step": "CH3CHO* → CH3CHO(g)", "times": "4", "rev-vdW-DF2": [2.22, 2.22, -5.3, -1.3, 1.5], "r²SCAN+rVV10": [2.58, 2.58, -9.2, -4.5, -1.2], "optB88-vdW": [2.15, 2.15, -4.6, -0.7, 2.0], "RPBE": [1.23, 1.23, 5.2, 7.4, 8.9], "log10_prefactor": 18.2}, {"step": "C2* + H* → CHC*", "times": "8", "rev-vdW-DF2": [0.15, 1.16, 1.2, 3.4, 4.9], "r²SCAN+rVV10": [0.28, 1.31, -0.4, 2.0, 3.7], "optB88-vdW": [0.13, 1.17, 1.1, 3.3, 4.8], "RPBE": [0.12, 1.2, 0.8, 3.0, 4.6], "bonds_at_the_saddle": "C–H 1.61 Å", "log10_prefactor": 13.6}, {"step": "CHC* + C2* → CCHCC*", "times": "8", "rev-vdW-DF2": [1.31, 1.57, -3.6, -0.7, 1.4], "r²SCAN+rVV10": [1.62, 1.78, -5.8, -2.5, -0.2], "optB88-vdW": [1.29, 1.6, -3.9, -0.9, 1.2], "RPBE": [1.33, 1.66, -4.5, -1.4, 0.7], "bonds_at_the_saddle": "C–C 1.80 Å", "log10_prefactor": 13.1}]}]}, "competing_reactions": {"fastest_steps_of_each_reactant_and_ligand": {"WH2Cp2*": [{"step": "WH2Cp2* → WHCp2* + H*", "values": "as above"}, {"step": "WH2Cp2* → WH2(Cp)* + (Cp)*", "rev-vdW-DF2": [-0.29, 0.46, 8.0, 8.8, 9.4], "r²SCAN+rVV10": [-0.49, 0.41, 8.6, 9.4, 9.8], "optB88-vdW": [-0.3, 0.52, 7.5, 8.4, 9.0], "RPBE": [-0.63, 0.4, 8.7, 9.4, 9.9], "bonds_at_the_saddle": "W–C 2.75 Å", "log10_prefactor": 12.9}, {"step": "WH2Cp2* → WH2(cyclo[CCHCHCHCH])(Cp)* + H*", "rev-vdW-DF2": [-0.81, 0.75, 6.8, 8.0, 8.8], "r²SCAN+rVV10": [-0.9, 0.83, 6.0, 7.3, 8.3], "optB88-vdW": [-0.81, 0.79, 6.4, 7.7, 8.6], "RPBE": [-0.84, 0.8, 6.3, 7.6, 8.5], "bonds_at_the_saddle": "C–H 1.69 Å", "log10_prefactor": 14.6}, {"step": "WH2Cp2* → WH2Cp2(g)", "rev-vdW-DF2": [5.02, 5.02, -36.2, -26.7, -20.1], "r²SCAN+rVV10": [5.53, 5.53, -41.6, -31.2, -24.0], "optB88-vdW": [4.8, 4.8, -33.9, -24.9, -18.5], "RPBE": [2.82, 2.82, -12.7, -7.4, -3.7], "log10_prefactor": 17.4}], "CH3CH2OH*": [{"step": "CH3CH2OH* → CH3CH2O* + H*", "values": "as above"}, {"step": "CH3CH2OH* → CH3CH2OH(g)", "rev-vdW-DF2": [0.97, 0.97, 6.6, 8.3, 9.4], "r²SCAN+rVV10": [1.13, 1.13, 4.9, 6.8, 8.1], "optB88-vdW": [1.01, 1.01, 6.2, 7.9, 9.1], "RPBE": [0.27, 0.27, 13.0, 13.1, 13.1], "log10_prefactor": 16.8}, {"step": "CH3CH2OH* → CH3CHOH* + H*", "rev-vdW-DF2": [-0.52, 0.66, 6.6, 7.6, 8.3], "r²SCAN+rVV10": [-0.7, 0.66, 6.7, 7.6, 8.3], "optB88-vdW": [-0.41, 0.76, 5.6, 6.7, 7.5], "RPBE": [-0.24, 0.86, 4.5, 5.9, 6.8], "bonds_at_the_saddle": "C–H 1.49 Å", "log10_prefactor": 13.4}], "(Cp)*": [{"step": "(Cp)* → CHCHCHCHCH*", "values": "as above"}, {"step": "(Cp)* → cyclo[CCHCHCHCH]* + H*", "rev-vdW-DF2": [-0.29, 0.91, 5.3, 6.8, 7.8], "r²SCAN+rVV10": [-0.45, 0.95, 4.9, 6.5, 7.5], "optB88-vdW": [-0.25, 0.95, 4.9, 6.5, 7.5], "RPBE": [-0.27, 0.94, 5.1, 6.6, 7.6], "bonds_at_the_saddle": "C–H 1.63 Å", "log10_prefactor": 14.8}]}, "the_precursor_alone": {"about": "One dose and purge of the precursor on the clean face at 400 °C, in rev-vdW-DF2's simulation.", "gases_given_off_less_taken_up_per_nm2": {"H2(g)": 8.4, "WH2Cp2(g)": -1.6, "C2H2(g)": 0.051}, "left_on_each_nm2": {"C2*": 4.7, "CCHCC*": 1.3, "CHCCHCHC*": 0.13}, "one_of_its_routes": "WH2Cp2(g) → W(s) + 2 CCHCC* + 5 H2(g) + C2*", "steps": [{"step": "WH2Cp2(g) → WH2Cp2*", "values": "as above"}, {"step": "WH2Cp2* → WHCp2* + H*", "values": "as above"}, {"step": "WHCp2* → WCp2* + H*", "values": "as above"}, {"step": "WCp2* → W(cyclo[CCHCHCHCH])(Cp)* + H*", "values": "as above"}, {"step": "W(cyclo[CCHCHCHCH])(Cp)* → W(Cp)* + cyclo[CCHCHCHCH]*", "values": "as above"}, {"step": "W(Cp)* → W* + (Cp)*", "values": "as above"}, {"step": "(Cp)* → CHCHCHCHCH*", "values": "as above"}, {"step": "cyclo[CCHCHCHCH]* → CHCHCHCHC*", "values": "as above"}, {"step": "CHCHCHCHCH* → CHCHCHCHC* + H*", "values": "as above"}, {"step": "CHCHCHCHC* → CHCCHCHC* + H*", "times": "2", "values": "as above"}, {"step": "CHCCHCHC* → CCHCHC* + CH*", "times": "2", "values": "as above"}, {"step": "CCHCHC* → CCHCC* + H*", "times": "2", "values": "as above"}, {"step": "CH* → C* + H*", "times": "2", "rev-vdW-DF2": [0.11, 1.28, 0.6, 2.8, 4.4], "r²SCAN+rVV10": [0.01, 1.27, 0.7, 2.9, 4.4], "optB88-vdW": [0.17, 1.33, 0.1, 2.3, 4.0], "RPBE": [0.25, 1.32, 0.2, 2.5, 4.1], "bonds_at_the_saddle": "C–H 1.58 Å", "log10_prefactor": 14.1}, {"step": "2 C* → C2*", "rev-vdW-DF2": [-0.17, 1.71, -4.8, -1.7, 0.5], "r²SCAN+rVV10": [-0.07, 1.87, -6.5, -3.1, -0.7], "optB88-vdW": [-0.24, 1.65, -4.1, -1.1, 1.0], "RPBE": [-0.37, 1.5, -2.5, 0.2, 2.2], "bonds_at_the_saddle": "C–C 2.04 Å", "log10_prefactor": 13.4}, {"step": "2 H* → H2*", "times": "5", "rev-vdW-DF2": [1.03, 1.07, 2.5, 4.6, 6.0], "r²SCAN+rVV10": [1.21, 1.23, 0.6, 3.0, 4.8], "optB88-vdW": [1.0, 1.05, 2.8, 4.7, 6.1], "RPBE": [1.01, 1.06, 2.7, 4.7, 6.1], "bonds_at_the_saddle": "H–H 1.05 Å", "log10_prefactor": 14.0}, {"step": "H2* → H2(g)", "times": "5", "rev-vdW-DF2": [0.43, 0.43, 10.3, 11.0, 11.5], "r²SCAN+rVV10": [0.58, 0.58, 8.8, 9.7, 10.4], "optB88-vdW": [0.37, 0.37, 11.0, 11.5, 11.9], "RPBE": [0.25, 0.25, 12.2, 12.6, 12.8], "log10_prefactor": 14.8}, {"step": "W* → W(s)", "values": "as above"}]}, "by_thermodynamics": {"about": "Each reactant's most favourable overall reaction by itself or with the film, whatever its rate, among the calculated solids and this network's gases, by rev-vdW-DF2's free energy at 300 °C.", "WH2Cp2": {"reaction": "9 W(s) + WH2Cp2(g) → 10 WC(s) + 6 H2(g)", "electronic energy, and free energy at 200, 300 and 400 °C with each gas at 1 bar, in eV": {"rev-vdW-DF2": [-6.65, -10.3, -10.79, -11.28], "r²SCAN+rVV10": [-6.09, -9.73, -10.22, -10.72], "optB88-vdW": [-6.27, -9.92, -10.41, -10.9], "RPBE": [-3.11, -6.76, -7.25, -7.74]}, "agreement": "The functionals agree on the sign at 300 °C, where they differ by up to 3.54 eV, or 37% of its mean size."}, "CH3CH2OH": {"reaction": "2.362 W(s) + CH3CH2OH(g) → 0.02128 W17O47(s) + 2 WC(s) + 3 H2(g)", "electronic energy, and free energy at 200, 300 and 400 °C with each gas at 1 bar, in eV": {"rev-vdW-DF2": [-1.23, -2.7, -2.87, -3.05], "r²SCAN+rVV10": [-1.01, -2.49, -2.66, -2.83], "optB88-vdW": [-1.32, -2.79, -2.96, -3.14], "RPBE": [-0.2, -1.67, -1.84, -2.02]}, "agreement": "The functionals agree on the sign at 300 °C, where they differ by up to 1.12 eV, or 43% of its mean size."}}, "decomposition_in_the_gas": {"method": "Single points in Gaussian bases in our DFT code, on PBE0-D3(BJ) structures, for the single steps that a search with the learned potential OrbMol-v2 found likeliest. Saddles have transition-state theory's rates, and bonds that break without one a ceiling, from rejoining at every collision. The rates are for 10 Pa of the vapour in 100 Pa of N2, and are forward ones alone, so less is lost where the products rejoin. Surfaces, chains and routes of several steps aren't counted, and can be far faster. Against 5 measured rates of silanes' and aluminium alkyls' eliminations at high pressure, the rates were off by a mean factor of 18.1 in ωB97M-V, 19.8 in PBE0-D3(BJ) and 86.0 in r²SCAN-D4. As free-energy barriers, in ωB97M-V, 8 differences between them of over 0.2 eV (0.68 on average) were 29% off, and 100% had the right sign. So ωB97M-V missed our pass mark (tenfold, with differences under 50% off and 85% right in sign). No transition metal's rate was checked, nor the slowing at low pressure. These rates aren't in the simulation.", "WH2Cp2": {"fastest_at_400_°C": "WH2Cp2 → WCp2 + H2", "doubts": ["Some of these results are doubtful; see the notes after them."], "log10 of a ceiling on the calculated channels' forward rate per second at 200, 300 and 400 °C": {"ωB97M-V": [0.0, 3.2, 5.3], "PBE0-D3(BJ)": [-0.8, 2.5, 4.8], "r²SCAN-D4": [-0.6, 2.7, 5.0], "ωB97M(2)": [-3.0, 0.8, 3.4], "CCSD(T)": [-1.4, 2.0, 4.4]}, "notes_on_the_results": {"doubts": ["The fastest channel, WH2Cp2 → WCp2 + H2, needs a change of spin, so its real rate may be lower by many powers of ten."]}}, "CH3CH2OH": {"fastest_at_400_°C": "CH3CH2OH → C2H4 + H2O", "log10 of the calculated channels' forward rate per second at 200, 300 and 400 °C": {"ωB97M-V": [-16.4, -11.2, -7.5], "PBE0-D3(BJ)": [-16.1, -10.9, -7.2], "r²SCAN-D4": [-14.7, -9.7, -6.2], "ωB97M(2)": [-16.9, -11.6, -7.8], "CCSD(T)": [-17.1, -11.8, -7.9]}}}}, "simulated_growth": {"about": "Simulated every 25 °C. Growth is the metal's atoms a nm² in the last cycle, and counts from 0.15. It's unlimited, as in chemical vapour deposition, if it's over 30 or if a dose of the precursor by itself still deposits over a quarter as much after 200 to 1,900 s of it, on the shared steps, which lack any traps or routes that this cycle's add. That deposit may then still be changing, by tenfold or more. What one reactant deposits otherwise is named at about that share, and etching is a net loss of the metal. Such rates assume an endless supply of gas. Self-limited growth needn't be saturated, since the cycle may clear the residues that stop a reactant by itself. A window is where growth is self-limited, the metal's share of the deposit is within 9 at.% of the film's, the precursor doesn't go on depositing with its residues, and no foreign solid is named. One is named only if it's favoured at the end of every dose (in unlimited growth, of the precursor's), among the elements and the incomplete set of compounds, nearly all binary, that were calculated. The face also has to hold over one atom a nm² of each of its foreign elements, even if only in whole ligands, so a solid may be favoured within a window too. Of several, the one that gains most for each of its atoms is named, though another may be more stable. All four functionals put every checked deposition from a halide, a carbonyl or RuO4 too far uphill, by about half of its enthalpy's mean size, so a lack of growth, or etching, may be false even where they agree.", "doubt": "As the precursor lands, a ligand already lets go of much of its hold on the metal, so its binding includes that, and its first barriers aren't those of the whole molecule. Whether a search finds such a form is partly chance, and can make similar precursors' binding differ by over 2 eV. The precursor's carbon has no sink in the model's main runs, so any that stays shuts the face, and limits the growth by assumption. A lack of deposition by the precursor alone, or a window's upper end, is therefore no sign that it's stable. In the other limit, if its carbon can also become graphite with no barrier, which may be too easy, the precursor alone first goes on depositing at 150 °C in rev-vdW-DF2. Only bare C atoms and chains become graphite, so any other fragments can jam the face, and delay that by over 100 K.", "rev-vdW-DF2": {"outcomes": {"50 to 650 °C": "no growth of W, with solid C favoured"}, "°C": [100, 150, 200, 250, 300, 350, 400], "W in a cycle": [0, 0, 0, 0, 0, 0, 0], "W from the precursor alone, with no sink for its carbon": [0, 0, 0, 0, 0, 0, 0], "W from the precursor alone, if its residues can form solids, and its carbon graphite, with no barrier": [0, 0.72, 2.1, 7.6, 89, 930, 7000], "C left in broken ligands by its first dose": [18, 18, 18, 17, 17, 16, 15], "at_400_°C_where_the_cycles_give_no_growth": {"left_on_each_nm2": {"C2*": 5.1, "CCHCC*": 1.2}}}, "r²SCAN+rVV10": {"outcomes": {"50 to 650 °C": "no growth of W, with solid C favoured"}, "°C": [100, 150, 200, 250, 300, 350, 400], "W in a cycle": [0, 0, 0, 0, 0, 0, 0], "W from the precursor alone, with no sink for its carbon": [0, 0, 0, 0, 0, 0, 0], "W from the precursor alone, if its residues can form solids, and its carbon graphite, with no barrier": [0, 0.017, 1.6, 3.0, 22, 220, 1900], "C left in broken ligands by its first dose": [15, 18, 18, 18, 17, 16, 16], "at_400_°C_where_the_cycles_give_no_growth": {"left_on_each_nm2": {"C2*": 6.1, "CCHCC*": 0.59}}}, "optB88-vdW": {"outcomes": {"50 to 650 °C": "no growth of W, with solid C favoured"}, "°C": [100, 150, 200, 250, 300, 350, 400], "W in a cycle": [0, 0, 0, 0, 0, 0, 0], "W from the precursor alone, with no sink for its carbon": [0, 0, 0, 0, 0, 0, 0], "W from the precursor alone, if its residues can form solids, and its carbon graphite, with no barrier": [0, 0.89, 2.0, 6.6, 82, 880, 6200], "C left in broken ligands by its first dose": [18, 18, 18, 17, 17, 16, 16], "at_400_°C_where_the_cycles_give_no_growth": {"left_on_each_nm2": {"C2*": 4.6, "CCHCC*": 1.5}}}, "RPBE": {"outcomes": {"50 to 650 °C": "no growth of W, with solid C favoured"}, "°C": [100, 150, 200, 250, 300, 350, 400], "W in a cycle": [0, 0, 0, 0, 0, 0, 0], "W from the precursor alone, with no sink for its carbon": [0, 0, 0, 0, 0, 0, 0], "W from the precursor alone, if its residues can form solids, and its carbon graphite, with no barrier": [0.15, 2.3, 26, 450, 5000, 37000, 100000], "C left in broken ligands by its first dose": [18, 18, 17, 16, 15, 14, 14], "at_400_°C_where_the_cycles_give_no_growth": {"left_on_each_nm2": {"C2*": 7.0}, "most_limiting_step": "The face is still slowly filling with C, of which the doses remove less than they bring."}}, "rev-vdW-DF2, if every adsorbate crowds every other": {"50 to 75 °C": "no growth of W, with solid WC favoured", "100 to 650 °C": "no growth of W, with solid C favoured"}}, "one_simulated_cycle": {"about": "Cycle 100 of rev-vdW-DF2's simulation at 400 °C, on each nm². Only the largest amounts are given.", "doses": [{"dose": "WH2Cp2", "gases_given_off_less_taken_up": {}, "left_after_its_purge": {"C2*": 5.1, "CCHCC*": 1.2}}, {"dose": "CH3CH2OH", "gases_given_off_less_taken_up": {}, "left_after_its_purge": {"C2*": 5.1, "CCHCC*": 1.2}}]}, "simulated_window_up_to_400_°C": {"rev-vdW-DF2": "none", "r²SCAN+rVV10": "none", "optB88-vdW": "none", "RPBE": "none", "agreement": "No functional has one.", "rev-vdW-DF2, if every adsorbate crowds every other": "none", "rev-vdW-DF2, if the steps whose tops weren't found have no barrier": "none"}}